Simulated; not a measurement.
{"formula": "Mn3Al2Si3O12", "space_group": "Ia-3d", "property": "the elastic constants, and the bulk, shear and Young's moduli", "method": {"name": "small strains, starting from the crystal as relaxed in BEEF-vdW", "program": "VASP 6.6.1", "run_in": "BEEF-vdW", "as_run": ["VASP strained the relaxed crystal, in BEEF-vdW."], "in_general": "The cell is strained slightly along each independent direction, its atoms are relaxed, and the elastic constants are read from the stresses, in the ground state's own method and magnetic order. The moduli are Hill's means for a dense polycrystal at 0 K. They say how a perfect crystal gives at first, and nothing of when it yields or breaks. Our DFT code, VASP or ABINIT gives the forces and stresses, and our own scripts fit the constants to them. Outside our DFT code they also relax the atoms, and they correct VASP's stress for its cutoff."}, "notes": ["VASP strained the relaxed crystal, in BEEF-vdW."], "values": {"bulk_modulus_in_GPa": 160, "shear_modulus_in_GPa": 84, "Young's_modulus_in_GPa": 214}, "structure": {"cell": {"a": 11.754}, "sites": [["Mn", "24c", 0.125, 0, 0.25], ["Al", "16a", 0, 0, 0], ["Si", "24d", 0.375, 0, 0.25], ["O", "96h", 0.035, 0.0465, 0.6524]], "relaxed_in": "BEEF-vdW", "starting_structure": "a measured one from the Crystallography Open Database"}, "notes_on_the_results": {"notes": ["Elastic constants in GPa (atoms relaxed under strains of about 1%, averaged over magnetic domains): C₁₁ = 275, C₁₂ = 102, C₄₄ = 82.1.", "A polycrystal, by Hill's mean: bulk modulus 160 GPa, shear modulus 83.9 GPa, Young's modulus 214 GPa, Poisson's ratio 0.28."]}, "run_times": {"this_calculation": ["The learned potential PET-OMat, finite-difference Hessian to precondition DFT's relaxation, 5 runs (80 atoms): 17 to 29 s each on 4 vCPUs (Intel Xeon), summing to 1.9 min.", "VASP, BEEF-vdW relaxation in a fixed cell for the elastic constants, 5 runs (80 atoms, 3×3×3 k-mesh, spin-polarised): from 42 min (2 steps) to 3.6 h (8 steps) on 32 vCPUs, summing to 9.4 h.", "Together these used 303 vCPU-hours."]}}